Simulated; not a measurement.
{"formula": "Fe2O3", "space_group": "Pbcn", "property": "surface energy and band edges", "of": {"face": "(0 0 1)", "termination": "half a plane of O, with O at 0.79 Å and Fe at 1.17 Å beneath it as cut"}, "method": {"name": "r²SCAN+U (U = 2.5 eV on Fe) on a slab, with HSE06 for the band edges that are marked so", "program": "dft", "known_error": "Magnets with a gap are untested, and on ten faces of other crystals ionisation energies were on average 0.8 eV too low in r²SCAN and 0.4 eV off in HSE06, and up to 1.7 and 1.1 too low. No slab in those tests had a U."}, "notes": ["The slab was started in the crystal's magnetic order, and no other was tried at the face.", "The band edges are the crystal's own, and leave out the face's states in the gap.", "The moments are sizes, for each element's outermost atoms, however deep those lie. Each is within a sphere whose radius is about 0.4 of its atom's shortest bond, so a change in that bond at the face changes the value by that alone.", "The cut leaves half of one plane on each side, and a face that ends in a whole plane can have very different values.", "The cut breaks 21.3 Fe–O (1.96 to 2.11 Å) bonds per nm², for the two new faces together.", "With a U, the d or f electrons at a face may have several states, and no other was sought.", "The slab is bare and stoichiometric. A learned potential (PET-OMat) chose its cut and starting positions, from which r²SCAN+U relaxed it, with its middle held. A reconstruction may have been missed.", "The remaining notes are on the crystal's structure and ground state.", "A real form can lie above another if it is made at high pressure or temperature. DFT can also misrank two forms, as r²SCAN puts rutile above anatase, and hcp Co above bcc.", "In our tests on oxides, the gap in r²SCAN with a U missed measured ones by 0.5 eV on average, and was about as often too wide as too narrow.", "r²SCAN+U can choose the wrong magnetic order, or give one to a crystal that really has none."], "caution": "Some of these results are doubtful; see the notes after them.", "structure": {"cell": {"a": 7.423, "b": 5.07, "c": 5.241}, "sites": [["Fe", "8d", 0.113, 0.248, 0.0273], ["O", "4c", 0, 0.9527, 0.25], ["O", "8d", 0.1538, 0.3929, 0.4001]], "relaxed_in": "r²SCAN+U (U = 2.5 eV on Fe)", "starting_structure": "a calculated one from the Materials Project", "slab": {"atoms": 60, "thickness_A": 15.7, "surface_cell": {"a": 5.07, "b": 7.42, "gamma": 90.0}}}, "values": {"surface_energy_J_per_m2": 1.51, "ionisation_energy_eV": 6.98, "electron_affinity_eV": 4.85, "ionisation_energy_hse06_eV": 7.65, "electron_affinity_hse06_eV": 4.57, "gap_at_face_eV": 1.4, "filled_surface_states_above_valence_top_eV": 0.34, "empty_surface_states_below_conduction_bottom_eV": 0.39, "tensile_surface_stress_averaged_over_directions_N_per_m": 1.2, "outer_atoms_move_out_from_slab_middle_A": {"O": 0.01}, "moment_within_spheres_of_topmost_atoms_μB": {"Fe": 3.73}, "their_moment_within_spheres_in_the_crystal_μB": {"Fe": 3.9}}, "measured": ["Measured on Fe2O3 (α, R-3c): electron affinity 4.5 eV.", "Measured on Fe2O3 (hematite (alpha, corundum type), R-3c): ionisation energy 6.6 eV (film, photoelectron spectroscopy).", "Measured on Fe2O3 (R-3c): mean surface energy 1.357 J/m².", "Measured on Fe2O3 (R-3c): mean surface energy 1.35 J/m² (300 K).", "Measured on Fe2O3 (haematite, R-3c): mean surface energy 1.357 J/m² (surface free energy in vacuo)."], "ground_state": {"method": "r²SCAN+U", "program": "dft", "energy_above_hull_meV_per_atom": 58, "magnetic_order": "antiferromagnetic"}, "notes_on_the_results": {"notes": ["The surface stress isn't converged with thickness: a thinner slab gives 1.0 N/m.", "The remaining notes are on the crystal's structure and ground state.", "The crystal lies 58 meV per atom above another structure of this formula, a measured one (COD 2101167) in space group R-3c."]}, "run_times": {"this_property": ["The learned potential PET-OMat, first guess at the structure, which DFT may not use (20 atoms): 15 s on 4 vCPUs (AMD EPYC).", "The learned potential PET-OMat, screening and relaxations of candidate slabs, 4 runs: from 61 s (at most 96 atoms, 1 face) to 5.1 min (at most 96 atoms, 10 faces) on 16 vCPUs (AMD EPYC), summing to 12 min.", "r²SCAN+U relaxation in a fixed cell, 6 runs (spin-polarised, cell with vacuum): from 37 s (40 atoms, 12 k-points, 5 steps) to 2.0 min (100 atoms, 8 k-points, 5 steps) on 16 vCPUs (AMD EPYC), summing to 6.8 min.", "r²SCAN+U single point, 10 runs (spin-polarised): from 11 s (20 atoms, 72 k-points) to 89 s (100 atoms, 12 k-points, cell with vacuum) on 16 vCPUs (AMD EPYC), summing to 6.0 min.", "r²SCAN+U single point, 2 runs (20 atoms, spin-polarised): 18 s (60 k-points) and 20 s (4×4×4 k-mesh) on 4 vCPUs (AMD EPYC).", "r²SCAN+U single point with band energies, 3 runs (spin-polarised, cell with vacuum): from 1.9 min (60 atoms, 16 k-points, bands at 28 k-points) to 3.5 min (100 atoms, 12 k-points, bands at 22 k-points) on 16 vCPUs (AMD EPYC), summing to 7.7 min.", "r²SCAN+U single point with band energies (20 atoms, 32 k-points, bands at 1 k-point, spin-polarised): 13 s on 4 vCPUs (AMD EPYC).", "HSE06 single point with band energies (20 atoms, 32 k-points, bands at 6 k-points, spin-polarised): 37 s on 16 vCPUs (AMD EPYC).", "HSE06 single point, 3 runs (spin-polarised, cell with vacuum): from 93 s (40 atoms, 6 k-points) to 3.1 min (60 atoms, 6 k-points) on 16 vCPUs (AMD EPYC), summing to 6.3 min.", "Together these used 10 vCPU-hours.", "These runs were for 3 cuts of its faces together."]}}